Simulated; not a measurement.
{"formula": "Rb3(CO3)F", "space_group": "R-3c", "property": "band gap", "method": {"name": "HSE06, without phonons or spin–orbit coupling, but for the values that name the coupling", "program": "dft"}, "values": {"band_gap_eV": 5.39, "gap_type": "direct", "valence_top_at": "Γ", "conduction_bottom_at": "Γ", "least_direct_gap_eV": 5.39, "band_gap_with_spin_orbit_eV": 5.4}, "structure": {"cell": {"a": 7.809, "c": 17.018}, "sites": [["Rb", "18e", 0.4283, 0, 0.25], ["C", "6a", 0, 0, 0.25], ["O", "18e", 0.8339, 0, 0.25], ["F", "6b", 0, 0, 0]], "relaxed_in": "r²SCAN", "starting_structure": "a measured one from the Crystallography Open Database"}, "ground_state": {"method": "r²SCAN", "program": "dft", "energy_above_hull_meV_per_atom": 6, "band_gap_eV": 4.24, "magnetic_order": "none"}, "notes_on_the_results": {"notes": ["The gap with spin–orbit coupling is HSE06's, plus the 0.01 eV that the coupling adds to the gap in r²SCAN on this structure."], "on_the_method": {"known_error": "In our tests on crystals other than halides to which it gave 4 to 6 eV, HSE06 missed 14 measured band gaps by 0.4 eV on average, nearly always too narrow, and 28 edges of absorption by as much, either way."}}, "run_times": {"this_property": ["HSE06 single point with band energies (16 atoms, 3×3×3 k-mesh, bands at 3 k-points): 15 s on 16 vCPUs (AMD EPYC).", "r²SCAN+SOC single point with band energies (16 atoms, 50 k-points, with a search for the band edges over many further k-points): 11 s on 16 vCPUs (AMD EPYC).", "Together these used 6.9 vCPU-minutes.", "Of these, the runs added for a study of the band edges with spin–orbit coupling (methods run: r²SCAN+SOC) used 2.9 vCPU-minutes.", "A calculation may also rest on runs that weren't added for it."]}}